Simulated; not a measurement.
{"reaction": "InMe2(OiPr) + NH3 → InMe2(NH2) + iPrOH", "what": "Exchange of OiPr in isopropoxodimethylindium with NH3, in the gas", "ligands": {"Me": "methyl", "OiPr": "isopropoxo", "NH2": "amido"}, "about": "Each species is calculated as one uncharged molecule in vacuum, in its lowest form found, whatever its form in a real solid, liquid or vapour. Molecules are chosen to fill series, and some have never been made.", "series": ["Exchange of OiPr in MMe2(OiPr) with NH3, in the gas", "Exchange of X in InMe2X with NH3, in the gas", "Exchange of OiPr in InMe2(OiPr) with a co-reactant, in the gas"], "method": {"program": "The DFT code, in Gaussian basis sets, with all electrons and scalar relativity (X2C).", "structures": "Shapes, conformers and spins were searched with the learned potential OrbMol-v2. The lowest few of each spin were then relaxed in PBE0-D3(BJ), which also gave the harmonic vibrations. That used x2c-TZVPPall on C and H, and the energies' basis on other atoms.", "energies": "Single points on those structures, each with a search for lower electronic states, in x2c-TZVPPall (quadruple zeta from K on) with added diffuse functions, and with no counterpoise correction. Open shells are unrestricted, and so is a singlet where that lowers it. Each species has the spin that is lowest in ωB97M-V, which is the main method. ωB97M(2) is a double hybrid.", "CCSD(T)": "On restricted Hartree–Fock orbitals, in x2c-TZVPPall, plus MP2's change on going to x2c-QZVPPall with added diffuse functions. Hf to Hg instead have cc-pwCVTZ-PP and cc-pwCVQZ-PP, with core potentials. The valence is correlated, with any shells just under it, and the rest is frozen. It isn't extrapolated to a complete basis.", "thermal_terms": "An ideal gas at 1 bar, of rigid rotors with PBE0-D3(BJ)'s unscaled harmonic vibrations. The entropy of modes under about 100 cm⁻¹ is damped by Grimme's formula. Only one conformer counts, so entropies and free energies of floppy molecules are rough. All the methods share these terms, and the spin–orbit shift.", "charges_and_bond_orders": "Intrinsic charges and spin populations come from the DFT code's own form of intrinsic atomic orbitals, and bond orders are Wiberg–Mayer indices in similar orbitals.", "spin_orbit_coupling": "Its shift is that of self-consistent two-component PBE0, in a triple-zeta basis with spin–orbit core potentials on heavy atoms. A light degenerate radical has its first-order lowering instead, and a free F, Cl or Br atom has its hydride's shift plus that lowering (an atom's from the DFT code's built-in PBE atom)."}, "check_against_measurements": "This reaction counts as unchecked, as the check had too few cases like it. On 30 measured exchange enthalpies (nearly all the mean, per ligand, of replacing all of a centre's halides, methyls or hydrides with HF or water), ωB97M-V is off by a mean of 5 kJ/mol (11%), and passes the marks that were set beforehand.", "check_of_the_search": "Of 139 random reactions that were searched again, with 2.5 times the effort and other random starts, 0 of 263 species and 2 of 32 saddles came out over 4 kJ/mol lower. The largest fall in a barrier was 41 kJ/mol (13%). The reaction enthalpies moved by a mean of 0.1 kJ/mol (0.04%). That leaves out 1 whose repeat hadn't ended.", "products_less_reactants": {"enthalpy_at_298_K_kJ_per_mol": {"ωB97M-V": 25.3, "PBE0-D3(BJ)": 25.2, "r²SCAN-D4": 31.2, "ωB97M(2)": 28.0, "CCSD(T)": 28.1}, "agreement": "The 5 values agree on its sign. They span 6 kJ/mol, or 24% of ωB97M-V's.", "its_parts_kJ_per_mol": {"ωB97M-V electronic energy": 25.9, "spin–orbit shift": 0.0, "PBE0-D3(BJ) zero-point energy": 1.6, "heating to 298 K": -2.2}, "PBE0-D3(BJ)_entropy_at_298_K_J_per_mol_K": 28, "ωB97M-V_Gibbs_energy_at_1_bar_kJ_per_mol": {"298 K": 17, "500 K": 9, "700 K": 1}, "D3(BJ)_dispersion's_part_of_PBE0's_value_kJ_per_mol": 4.8}, "barrier": {"path": "One step, in the reactant's spin, in which one molecule of the co-reactant binds to the centre, and passes a hydrogen to the leaving ligand's donor atom. No other mechanism was searched, and one may be faster. Any complex of the two reactants isn't calculated here. Where a Lewis acid meets a base such as NH3 or H2O, the barrier from their complex can be higher by 100 kJ/mol or more.", "search": "It's the lowest found in 24 tries with the learned potential OrbMol-v2, refined in PBE0-D3(BJ). Only the potential's own saddle, which lies close by, was followed downhill to both sides.", "check_against_measurements": "This kind of step is unchecked, as the check had no such case. A check on 9 measured activation energies (of β-hydride elimination from alkyls of B, Al and Ga, and of the decay of SiH4, Si2H6 and GeH4) missed its marks, as only 5 gave a saddle in PBE0. With ωB97M-V added for such saddles, 9 of the same cases give one, and ωB97M-V is off by a mean of 10 kJ/mol (6.3%), and most on Si2H6, whose saddle lies under its products. Its changes between like molecules are 83% off, and too few are clear for a verdict.", "notes": ["The saddle lies below the separate reactants, which first bind to each other.", "In enthalpy the saddle lies below the separate products, so parting those takes more than this barrier."], "from_the_separate_reactants_to_the_saddle_without_tunnelling": {"enthalpy_at_298_K_kJ_per_mol": {"ωB97M-V": -32.2, "PBE0-D3(BJ)": -38.9, "r²SCAN-D4": -41.3, "ωB97M(2)": -30.7, "CCSD(T)": -31.6}, "agreement": "The 5 values agree on its sign. They span 11 kJ/mol, or 33% of ωB97M-V's.", "its_parts_kJ_per_mol": {"ωB97M-V electronic energy": -25.9, "spin–orbit shift": 0.1, "PBE0-D3(BJ) zero-point energy": -1.3, "heating to 298 K": -5.2}, "PBE0-D3(BJ)_entropy_at_298_K_J_per_mol_K": -164, "ωB97M-V_Gibbs_energy_at_1_bar_kJ_per_mol": {"298 K": 17, "500 K": 50, "700 K": 82}, "D3(BJ)_dispersion's_part_of_PBE0's_value_kJ_per_mol": -10.1}, "saddle_in_PBE0-D3(BJ)": {"imaginary_wavenumber_cm⁻¹": 942, "breaking": [{"bond": "N–H", "length_Å": 1.34, "order": 0.41}, {"bond": "In–O", "length_Å": 2.251, "order": 0.36}], "forming": [{"bond": "O–H", "length_Å": 1.176, "order": 0.44}, {"bond": "In–N", "length_Å": 2.202, "order": 0.55}], "moving_hydrogen's_intrinsic_charge_e": 0.34, "centre's_intrinsic_charge_e": 1.05, "atoms_Å": "In 0.000 0.000 0.000; C -1.455 1.559 0.276; H -1.877 1.513 1.281; H -0.984 2.533 0.142; H -2.271 1.465 -0.441; C -0.037 -2.117 -0.332; H 0.936 -2.434 -0.707; H -0.799 -2.384 -1.064; H -0.249 -2.651 0.595; C 0.387 1.940 -3.191; C 1.455 2.036 -2.120; C 2.812 2.383 -2.703; O 1.538 0.807 -1.432; H 0.636 1.142 -3.894; H -0.587 1.718 -2.749; H 0.301 2.876 -3.745; H 1.166 2.833 -1.415; H 3.118 1.616 -3.417; H 3.566 2.436 -1.916; H 2.784 3.347 -3.216; N 1.897 0.596 0.947; H 2.017 0.867 -0.359; H 1.899 1.380 1.585; H 2.519 -0.108 1.319"}}, "rates": {"method": "Transition-state theory for this one path, with no tunnelling or recrossing, for a free precursor molecule in 100 Pa of the co-reactant. It's capped where the step or its reverse would outrun the collisions of hard spheres 5 Å across. Where the two bind by over about 90 kJ/mol, most of the precursor can be held as their complex, and reacts more slowly than this. It's the forward rate alone, in the high-pressure limit, so a small molecule at a reactor's pressure can be far slower, and a surface far faster. The rates aren't checked against measurements, and an error of 10 kJ/mol changes one 8-fold at 300 °C. The methods share their entropies, whose error can be tenfold too, and isn't in the spread.", "200 °C": {"log10_of_the_rate_per_s": {"ωB97M-V": 5.0, "PBE0-D3(BJ)": 5.6, "r²SCAN-D4": 5.0, "ωB97M(2)": 4.8, "CCSD(T)": 4.9}, "spread_across_methods_in_powers_of_ten": 0.8, "in_ωB97M-V": {"set_by": "the saddle", "ΔH_kJ_per_mol": -32, "log10_of_the_prefactor_of_exp(−ΔH/RT)_per_s": 1.5}}, "300 °C": {"log10_of_the_rate_per_s": {"ωB97M-V": 4.4, "PBE0-D3(BJ)": 5.0, "r²SCAN-D4": 5.3, "ωB97M(2)": 4.3, "CCSD(T)": 4.4}, "spread_across_methods_in_powers_of_ten": 1.0, "in_ωB97M-V": {"set_by": "the saddle", "ΔH_kJ_per_mol": -31, "log10_of_the_prefactor_of_exp(−ΔH/RT)_per_s": 1.6}}, "400 °C": {"log10_of_the_rate_per_s": {"ωB97M-V": 4.1, "PBE0-D3(BJ)": 4.6, "r²SCAN-D4": 4.8, "ωB97M(2)": 4.0, "CCSD(T)": 4.0}, "spread_across_methods_in_powers_of_ten": 0.8, "in_ωB97M-V": {"set_by": "the saddle", "ΔH_kJ_per_mol": -30, "log10_of_the_prefactor_of_exp(−ΔH/RT)_per_s": 1.7}}}, "species": [{"species": "InMe2(OiPr)", "name": "isopropoxodimethylindium", "formula": "C5H13InO", "spin": "singlet", "starts_relaxed": {"by the learned potential": 32, "by DFT, until clearly higher": 2}, "in_PBE0-D3(BJ)": {"bonds_to_the_centre": [{"ligand": "Me", "count": 2, "distances_Å": {"In–C": 2.145}, "bond_order": 0.85, "relaxed_force_constant_N_per_m": 192, "ligand's_intrinsic_charge_e": -0.3}, {"ligand": "OiPr", "count": 1, "distances_Å": {"In–O": 2.009}, "bond_order": 0.75, "relaxed_force_constant_N_per_m": 260, "ligand's_intrinsic_charge_e": -0.51}], "angles_degrees": {"C–In–C": [139], "C–In–O": [108, 113]}, "centre's_charge_e": {"intrinsic": 1.1, "Bader": 1.39}, "dipole_moment_D": 2.29, "highest_filled_level_eV": -6.96, "orbital_gap_eV": 6.15, "zero_point_energy_kJ_per_mol": 441.5, "entropy_at_298_K_J_per_mol_K": 463, "strongest_harmonic_infrared_bands_[cm⁻¹,km/mol]": [[744, 83], [1012, 87], [1167, 103], [1191, 66], [2926, 60]], "atoms_Å": "In 0.000 0.000 0.000; C -1.378 1.549 0.552; H -1.833 1.351 1.521; H -0.859 2.506 0.583; H -2.169 1.611 -0.197; C 0.320 -2.076 0.388; H 1.169 -2.411 -0.205; H -0.562 -2.659 0.123; H 0.532 -2.240 1.445; C 0.541 2.106 -2.914; C 1.507 1.947 -1.750; C 2.935 2.238 -2.174; O 1.452 0.646 -1.230; H 0.782 1.382 -3.695; H -0.488 1.929 -2.589; H 0.590 3.111 -3.341; H 1.228 2.687 -0.980; H 3.240 1.535 -2.952; H 3.612 2.119 -1.327; H 3.036 3.254 -2.562"}}, {"species": "NH3", "name": "ammonia", "formula": "H3N", "smiles": "N", "spin": "singlet"}, {"species": "InMe2(NH2)", "name": "amidodimethylindium", "formula": "C2H8InN", "spin": "singlet", "starts_relaxed": {"by the learned potential": 24, "by DFT, until clearly higher": 1}, "in_PBE0-D3(BJ)": {"bonds_to_the_centre": [{"ligand": "Me", "count": 2, "distances_Å": {"In–C": 2.149}, "bond_order": 0.86, "relaxed_force_constant_N_per_m": 194, "ligand's_intrinsic_charge_e": -0.32}, {"ligand": "NH2", "count": 1, "distances_Å": {"In–N": 2.024}, "bond_order": 0.97, "relaxed_force_constant_N_per_m": 280, "ligand's_intrinsic_charge_e": -0.4}], "angles_degrees": {"C–In–C": [133], "C–In–N": [114]}, "centre's_charge_e": {"intrinsic": 1.03, "Bader": 1.35}, "dipole_moment_D": 0.43, "highest_filled_level_eV": -6.58, "orbital_gap_eV": 6.01, "zero_point_energy_kJ_per_mol": 249.8, "entropy_at_298_K_J_per_mol_K": 380, "strongest_harmonic_infrared_bands_[cm⁻¹,km/mol]": [[166, 47], [526, 40], [592, 93], [725, 54], [739, 47]], "atoms_Å": "In 0.000 0.000 0.000; C -0.190 -1.959 -0.862; H -1.208 -2.338 -0.782; H 0.094 -1.927 -1.915; H 0.481 -2.651 -0.351; C -1.341 1.213 1.161; H -1.426 2.202 0.711; H -0.945 1.332 2.171; H -2.332 0.767 1.225; N 1.791 0.876 -0.352; H 2.546 0.448 -0.861; H 2.064 1.782 -0.010"}}, {"species": "iPrOH", "name": "isopropanol", "formula": "C3H8O", "smiles": "CC(C)O", "spin": "singlet"}], "run_times": ["search over shapes, conformers and spins, with the learned potential OrbMol-v2, 4 runs (4 to 20 atoms): 11 to 149 s each on 4 vCPUs (AMD EPYC).", "PBE0-D3(BJ) relaxations and vibrations, in the DFT code (20 atoms): 286 s on 8 vCPUs (AMD EPYC).", "single points in four functionals, with PBE0's charges and bond orders, in the DFT code, 2 runs (20 to 24 atoms): 138 to 161 s each on 8 vCPUs (AMD EPYC).", "PBE0-D3(BJ) relaxations and vibrations, in the DFT code, 3 runs (4 to 12 atoms): 7 to 56 s each on 4 vCPUs (AMD EPYC).", "single points in four functionals, with PBE0's charges and bond orders, in the DFT code, 3 runs (4 to 12 atoms): 15 to 79 s each on 4 vCPUs (AMD EPYC).", "PBE0 single points without and with spin–orbit coupling, in the DFT code, 2 runs (20 to 24 atoms): 12 to 18 s each on 8 vCPUs (AMD EPYC).", "CCSD(T) in a triple-zeta basis, and MP2 in a quadruple-zeta one, in the DFT code, 2 runs (12 to 20 atoms): 18 to 417 s each on 16 vCPUs (AMD EPYC).", "PBE0 single points without and with spin–orbit coupling, in the DFT code, 3 runs (4 to 12 atoms): 3 to 7 s each on 4 vCPUs (AMD EPYC).", "CCSD(T) in a triple-zeta basis, and MP2 in a quadruple-zeta one, in the DFT code (4 atoms): 3 s on 4 vCPUs (AMD EPYC).", "CCSD(T) in a triple-zeta basis, and MP2 in a quadruple-zeta one, in the DFT code (12 atoms): 17 s on 8 vCPUs (AMD EPYC).", "search for the saddle point, with the learned potential OrbMol-v2 (24 atoms): 441 s on 4 vCPUs (AMD EPYC).", "PBE0-D3(BJ) saddle search and vibrations, in the DFT code (24 atoms): 211 s on 8 vCPUs (AMD EPYC).", "CCSD(T) in a triple-zeta basis, and MP2 in a quadruple-zeta one, in the DFT code (24 atoms): 445 s on 32 vCPUs (AMD EPYC)."]}